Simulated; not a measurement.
{"what": "The passage of one Rh atom through graphene with a divacancy whose 4 rim atoms are replaced by O.", "series": ["Metals through graphene with a divacancy whose 4 rim atoms are replaced by O (the metal changes)", "Rh through openings in graphene (the opening changes)"], "method": "Plane-wave PAW DFT in our DFT code, with a smooth cutoff about 540 eV, Gaussian smearing of 0.05 eV, a dipole correction and a search for lower electronic states at each minimum and top. Structures, and every value that names no other method, are from r²SCAN+rVV10 on a shifted 2×2 k-mesh, at its own lattice constant. The values of HSE06+rVV10, rev-vdW-DF2, RPBE are single points at those structures, and not their own minima or saddles. HSE06's rVV10 has our DFT code's own fitted damping. RPBE has no dispersion. Each value under energies includes the change that r²SCAN+rVV10 gave on a shifted 4×4 k-mesh. The periodic cell is neutral, with one guest, and the sheet free-standing, with no substrate, metal film or field. Energies are static, with no zero-point or thermal terms, and with collinear spin and no spin–orbit coupling.", "search": "The learned potential PET-MAD-S 1.6 proposed the structures: it dropped the atom on up to ten spots of each face (or of one, where they're alike) and put it at 16 random places in the sheet, all within 2.5 Å of the defect's middle, and relaxed 11 ways through, of which 1 had its minima relaxed in DFT. The minima and tops given here were then relaxed in r²SCAN+rVV10, with every atom free and the cell fixed, the tops by a climbing elastic band. The atom was also dropped into the widest channel in r²SCAN+rVV10 itself. The path is the lowest over all those hops, which may be joined through copies by symmetry. Hops that looked far lower than the highest weren't climbed. No path was tried on which the atom stays behind in place of one of the sheet's, so a lower route may exist. The hops include a band down the opening's middle, which r²SCAN+rVV10 climbed with no proposal.", "lab_check": "The barriers are unchecked, as we found no measured one for a metal's passage through a known opening. Against related measurements, mostly on supported sheets or bulk crystals, r²SCAN+rVV10 missed two of our marks. Taking a top under the free atom's energy plus 0.3 eV as passable, it gave 4 of 5 reported outcomes (3 of them inferred with DFT's help), but not the only one that was blocked, Au at bilayer silica. For K on graphene it gave a binding 46% (0.46 eV) stronger, and a height just over 7% lower, than those on graphite, against marks of 25% and 7%. It met our marks on 6 bond lengths in graphene's holes (1.2% off on average; 4 are EXAFS fits of N-doped carbon powders) and on adatoms' sites and magnetism (5 of 6 right, but not Co's site).", "known_errors": "The search can miss a lower path or minimum. A second one, with other random starts and twice the effort, moved 5 of 58 random cases' barriers by over 0.1 eV: one down by 0.4 eV (53%), and four up by 8 to 14%. Another learned potential led DFT to a barrier over 0.1 eV lower in 2 of 27 (by 4 to 5%), and to such a deeper minimum in 1 of 28 (by 7% of its binding). Cells about twice as large moved 10 barriers by 0.05 eV on average (1.5% of their mean, but 45% of the smallest), and their binding energies by up to 7%, though the cases that depend most on the k-mesh weren't among them. In 4 cases VASP, on the same structures, differed by up to 0.02 eV in the barrier (at most 8%) and up to 0.13 eV in the binding energy (29% of that one).", "definitions": "A minimum counts if the guest has pulled none of the sheet's atoms from its place and lies within 3.3 Å of the defect's axis, or else only where no other was found. A landing is the lowest such one that an atom dropped from that side relaxed into, which can lie within the sheet, or at which the proposed paths stopped at over 0.5 Å from the middle on that side, if the way from there has the same top. A barrier is the path's top over that landing, so it leaves out the energy to get away again afterwards. The binding energy is the free atom's and the empty sheet's, less that of the deepest minimum that counts, which needn't lie on the path. A height is over the sheet's middle plane, as that lies about the atom. The solid metal is fcc Rh.", "empty_sheet": {"cell": "C66O4", "unstrained_lattice_constant_A": 2.455, "faces_are_alike": true, "widest_straight_channel_radius_to_the_nuclei_A": 1.9, "buckling_A": 0.01, "cell_moment_muB": {"r²SCAN+rVV10": 0.0, "HSE06+rVV10": 0.0, "rev-vdW-DF2": 0.0, "RPBE": 0.0}, "work_function_of_the_upper_face_eV": 3.96, "about": "This is the lowest form that was found from starts near the plain cut. One whose atoms have hopped to other sites could be lower.", "largest_move_as_the_opening_relaxed_A": 0.1}, "free_atom_moment_muB": {"r²SCAN+rVV10": 3.0, "HSE06+rVV10": 3.0, "rev-vdW-DF2": 3.0, "RPBE": 3.0}, "outcome": "In its deepest minimum the guest has opened a bond of the sheet, and pushed one O 1.7 Å from its site. That minimum still counts, as each atom keeps at least half of its bonds.", "energies": {"barrier_from_above_eV": {"r²SCAN+rVV10": 1.75, "HSE06+rVV10": 1.94, "rev-vdW-DF2": 1.68, "RPBE": 1.5}, "binding_energy_eV": {"r²SCAN+rVV10": 2.12, "HSE06+rVV10": 1.69, "rev-vdW-DF2": 2.3, "RPBE": 1.23}, "top_over_the_free_atom_eV": {"r²SCAN+rVV10": -0.17, "HSE06+rVV10": 0.3, "rev-vdW-DF2": -0.73, "RPBE": -0.08}, "top_over_the_deepest_minimum_eV": {"r²SCAN+rVV10": 1.94, "HSE06+rVV10": 1.99, "rev-vdW-DF2": 1.57, "RPBE": 1.15}, "deepest_minimum_over_the_solid_metal_eV": {"r²SCAN+rVV10": 3.67}, "top_over_the_solid_metal_eV": {"r²SCAN+rVV10": 5.61}, "deepest_minimum_over_an_adatom_on_the_perfect_sheet_eV": {"r²SCAN+rVV10": -0.72, "HSE06+rVV10": -0.42, "rev-vdW-DF2": -0.53, "RPBE": -0.32}, "top_over_an_adatom_on_the_perfect_sheet_eV": {"r²SCAN+rVV10": 1.22, "HSE06+rVV10": 1.57, "rev-vdW-DF2": 1.04, "RPBE": 0.83}}, "agreement": {"barrier_from_above": "The 4 functionals span 0.44 eV (25% of r²SCAN+rVV10's value), and agree on the sign.", "binding_energy": "The 4 functionals span 1.07 eV (50% of r²SCAN+rVV10's value), and agree on the sign.", "top_over_the_free_atom": "The 4 functionals span 1.03 eV (606% of r²SCAN+rVV10's value), and differ in sign."}, "rates": {"about": "log₁₀ of the passages a second of an atom at the upper landing, by Arrhenius's law with an assumed, and not calculated, attempt frequency of 10¹³ per second. It leaves out getting away on the far side, and the atom's leaving by easier ways.", "at_100_C": {"r²SCAN+rVV10": -10.6, "HSE06+rVV10": -13.2, "rev-vdW-DF2": -9.7, "RPBE": -7.3, "spread_in_decades": 5.9}, "at_400_C": {"r²SCAN+rVV10": -0.1, "HSE06+rVV10": -1.5, "rev-vdW-DF2": 0.4, "RPBE": 1.8, "spread_in_decades": 3.3}}, "landing_from_above": {"height_A": 1.83, "nearest_neighbours_A": {"C": [1.99, 2.1, 2.1]}, "guest_hirshfeld_moment_muB": 0.0, "guest_bader_charge_e": 0.18, "largest_move_of_a_sheet_atom_A": 0.21, "cell_moment_muB": {"r²SCAN+rVV10": 0.0, "HSE06+rVV10": 0.0, "rev-vdW-DF2": 0.0, "RPBE": 0.0}, "about_the_moments": "On the finer k-mesh r²SCAN+rVV10 gives the cell 0.74 μB, so these moments, and the splitting of any levels, come partly from the coarser one.", "work_function_of_the_upper_face_eV": 3.78}, "deepest_minimum": {"height_A": 0.23, "nearest_neighbours_A": {"C": [1.85, 2.03], "O": [1.97, 2.14]}, "guest_hirshfeld_moment_muB": 0.0, "guest_bader_charge_e": 0.68, "sheet_bonds_opened": ["C–O from 1.38 to 2.70 Å"], "largest_move_of_a_sheet_atom_A": 1.74, "cell_moment_muB": {"r²SCAN+rVV10": 0.0, "HSE06+rVV10": 1.0, "rev-vdW-DF2": 0.0, "RPBE": 0.0}, "about_the_moments": "On the finer k-mesh r²SCAN+rVV10 gives the cell 0.86 μB, so these moments, and the splitting of any levels, come partly from the coarser one.", "work_function_of_the_upper_face_eV": 4.07}, "top_of_the_path": {"height_A": -1.94, "nearest_neighbours_A": {"C": [1.84], "O": [1.95]}, "guest_hirshfeld_moment_muB": 0.34, "guest_bader_charge_e": 0.38, "sheet_bonds_opened": ["C–O from 1.38 to 2.28 Å"], "largest_move_of_a_sheet_atom_A": 1.16, "cell_moment_muB": {"r²SCAN+rVV10": 0.64, "HSE06+rVV10": 1.0, "rev-vdW-DF2": 0.22, "RPBE": 0.31}, "about_the_moments": "On so coarse a k-mesh a hybrid can give a sheet with little or no gap a false moment.", "work_function_of_the_upper_face_eV": 4.08, "energy_of_bending_the_sheet_alone_eV": 3.58}, "path": {"about": "From above to below, in r²SCAN+rVV10, without the finer mesh. Energies count from the landing from above, and the images' include the smearing's entropy.", "steps": [{"minimum_eV": 0.0, "height_A": 1.83, "nearest_neighbours_A": {"C": [1.99, 2.1, 2.1]}}, {"hop": "climbed", "top_eV": 0.46, "images_height_A": [1.83, 1.83, 1.91, 1.9, 1.94, 1.9, 2.01], "images_eV": [0.0, 0.19, 0.11, 0.32, 0.45, 0.18, 0.04], "images_cell_moment_muB": [0.0, 1.0, 0.0, 0.0, 0.9, 1.0, 1.0], "its_dips_relaxed": [{"minimum_eV": 0.06, "height_A": 1.87, "nearest_neighbours_A": {"C": [2.0, 2.08, 2.2]}}]}, {"minimum_eV": 0.04, "height_A": 2.01, "nearest_neighbours_A": {"C": [2.01, 2.01]}}, {"hop": "climbed", "top_eV": 1.13, "images_height_A": [2.01, 1.94, 1.94, 1.86, 1.87, 1.73, 1.09, 0.45, 0.23], "images_eV": [0.04, 0.31, 0.39, 0.13, 0.66, 1.13, 0.28, -0.12, -0.16], "images_cell_moment_muB": [1.0, 1.0, 0.0, 0.0, 1.0, 1.0, 0.0, 0.0, 0.0], "its_dips_relaxed": [{"minimum_eV": 0.06, "height_A": 1.87, "nearest_neighbours_A": {"C": [2.0, 2.08, 2.2]}}]}, {"minimum_eV": -0.16, "height_A": 0.23, "nearest_neighbours_A": {"C": [1.85, 2.03], "O": [1.97, 2.14]}}, {"hop": "climbed", "top_eV": 1.75, "images_height_A": [0.23, -0.07, -0.98, -1.74, -1.94, -1.63, -1.17, -0.49, -0.23], "images_eV": [-0.16, -0.13, 0.68, 1.29, 1.77, 1.13, 0.43, -0.11, -0.16], "images_cell_moment_muB": [0, 0, 0, 0, 0, 0, 0, 0, 0]}, {"minimum_eV": -0.16, "height_A": -0.23, "nearest_neighbours_A": {"C": [1.85, 2.03], "O": [1.97, 2.14]}}, {"hop": "climbed", "top_eV": 1.2, "images_height_A": [-0.23, 0.15, 0.01, 0.42, -0.75, -1.84, -1.86, -1.89, -2.01], "images_eV": [-0.16, 1.2, -0.02, 0.01, 0.19, 0.87, 0.1, 0.38, 0.04], "images_cell_moment_muB": [0.0, 1.0, 1.0, 0.0, 1.0, 1.0, 0.0, 0.0, 1.0], "its_dips_relaxed": [{"minimum_eV": -0.02, "height_A": -0.07, "nearest_neighbours_A": {"O": [1.73], "C": [1.91, 1.92]}}, {"minimum_eV": 0.06, "height_A": -1.87, "nearest_neighbours_A": {"C": [2.0, 2.08, 2.2]}}]}, {"minimum_eV": 0.04, "height_A": -2.01, "nearest_neighbours_A": {"C": [2.01, 2.01]}}, {"hop": "a copy of another by symmetry", "top_eV": 0.46, "images_height_A": [-2.01, -1.9, -1.94, -1.9, -1.91, -1.83, -1.83], "images_eV": [0.04, 0.18, 0.45, 0.32, 0.11, 0.19, 0.0], "images_cell_moment_muB": [1.0, 1.0, 0.9, 0.0, 0.0, 1.0, 0.0], "its_dips_relaxed": [{"minimum_eV": 0.06, "height_A": -1.87, "nearest_neighbours_A": {"C": [2.0, 2.08, 2.2]}}]}, {"minimum_eV": 0.0, "height_A": -1.83, "nearest_neighbours_A": {"C": [1.99, 2.1, 2.1]}}], "higher_paths_tops_eV": [1.99]}, "structures": {"about": "Cartesian positions in Å, from r²SCAN+rVV10, of the guest and of 24 of the sheet's atoms about its way.", "cell": [[14.728, 0.0, 0.0], [-7.364, 12.755, 0.0], [0.0, 0.0, 14.0]], "empty": ["C -1.78 2.49 0.00", "O -0.58 1.81 0.00", "C 1.82 -3.88 0.00", "O 0.58 -1.81 0.00", "C 1.78 -2.49 0.00", "O 1.86 0.41 0.00", "C 3.04 -0.30 0.00", "C 0.63 2.48 0.00", "C 1.84 1.78 0.00", "C 2.98 -1.72 0.00", "C 4.24 -2.45 0.00", "C 4.27 0.37 0.00", "C -4.27 -0.37 0.00", "C -3.07 -3.91 0.00", "C -1.85 -4.61 0.00", "C -4.30 -1.79 0.00", "C -3.06 -2.49 0.00", "C -3.04 0.30 0.00", "O -1.86 -0.41 0.00", "C -2.98 1.72 0.00", "C -0.63 -3.90 0.00", "C 0.59 -4.62 0.00", "C -1.84 -1.78 0.00", "C -0.63 -2.48 0.00"], "landing_from_above": ["Rh 2.56 -1.48 1.83", "C -1.77 2.49 -0.06", "O -0.57 1.82 -0.09", "C 1.81 -3.90 0.08", "O 0.55 -1.82 -0.21", "C 1.76 -2.45 0.14", "O 1.85 0.44 -0.20", "C 3.01 -0.30 0.14", "C 0.62 2.50 -0.05", "C 1.84 1.79 -0.05", "C 3.00 -1.73 -0.09", "C 4.26 -2.46 -0.07", "C 4.28 0.38 0.09", "C -4.28 -0.37 -0.03", "C -3.07 -3.91 0.03", "C -1.85 -4.61 0.05", "C -4.30 -1.79 -0.01", "C -3.07 -2.50 0.00", "C -3.04 0.29 -0.06", "O -1.86 -0.41 -0.09", "C -2.98 1.72 -0.05", "C -0.63 -3.90 0.04", "C 0.61 -4.62 0.06", "C -1.85 -1.79 -0.04", "C -0.63 -2.49 -0.05"], "deepest_minimum": ["Rh 0.42 -1.08 -0.07", "C -1.79 2.47 0.02", "O -0.58 1.79 -0.06", "C 1.81 -3.87 -0.17", "O 1.16 -2.04 -1.62", "C 1.86 -2.43 -0.56", "O 1.93 0.41 -0.34", "C 3.15 -0.31 -0.27", "C 0.63 2.47 -0.10", "C 1.86 1.79 -0.18", "C 3.10 -1.70 -0.30", "C 4.30 -2.44 -0.16", "C 4.33 0.39 -0.16", "C -4.32 -0.37 0.22", "C -3.12 -3.93 0.25", "C -1.88 -4.61 0.18", "C -4.37 -1.79 0.27", "C -3.18 -2.52 0.32", "C -3.09 0.30 0.23", "O -1.94 -0.44 0.36", "C -3.00 1.72 0.12", "C -0.67 -3.87 0.12", "C 0.59 -4.56 -0.02", "C -1.99 -1.84 0.33", "C -0.78 -2.47 0.21"], "top_of_the_path": ["Rh 0.04 -1.95 -2.50", "C -1.78 2.47 -0.07", "O -0.58 1.79 0.00", "C 1.83 -3.85 -0.36", "O 1.06 -1.59 -0.88", "C 1.93 -2.41 -0.42", "O 1.91 0.39 0.20", "C 3.10 -0.30 0.18", "C 0.63 2.46 0.11", "C 1.86 1.77 0.18", "C 3.09 -1.72 0.05", "C 4.30 -2.46 0.16", "C 4.31 0.38 0.26", "C -4.31 -0.38 -0.04", "C -3.11 -3.93 -0.02", "C -1.88 -4.62 -0.17", "C -4.34 -1.80 0.05", "C -3.14 -2.51 -0.10", "C -3.09 0.28 -0.25", "O -1.99 -0.45 -0.60", "C -2.99 1.71 -0.15", "C -0.72 -3.91 -0.57", "C 0.58 -4.56 -0.45", "C -2.01 -1.84 -0.55", "C -0.97 -2.60 -1.11"]}, "run_times": ["relaxation with r²SCAN+rVV10 in our DFT code (2 atoms): 4 s on 8 vCPUs (AMD EPYC).", "starting structures, relaxed by the learned potential PET-MAD-S 1.6 (70 atoms): 58 s on 4 vCPUs (AMD EPYC).", "r²SCAN+rVV10 relaxations in our DFT code, with searches for lower electronic states, 16 runs (70 to 71 atoms): 95 to 961 s each on 16 vCPUs (AMD EPYC).", "a search for resting places and paths, by the learned potential PET-MAD-S 1.6 (71 atoms): 1,492 s on 8 vCPUs (Intel Xeon).", "r²SCAN+rVV10 climbing elastic band in our DFT code, with a search for lower electronic states at its top, 6 runs (71 atoms): 718 to 6,844 s each on 16 vCPUs (AMD EPYC, Intel Xeon).", "single points in our DFT code, with searches for lower electronic states, by r²SCAN+rVV10, rev-vdW-DF2, RPBE, 5 runs (1 to 71 atoms): 46 to 907 s each on 16 vCPUs (AMD EPYC, Intel Xeon).", "HSE06+rVV10 single point in our DFT code, started from r²SCAN+rVV10's, with searches for lower electronic states, 5 runs (1 to 71 atoms): 14 to 133 s each on one H200.", "single points in our DFT code, with searches for lower electronic states, by r²SCAN+rVV10 (70 atoms): 113 s on 16 vCPUs (AMD EPYC).", "r²SCAN+rVV10 relaxation of the solid metal in our DFT code (1 atoms): 12 s on 8 vCPUs (AMD EPYC)."]}